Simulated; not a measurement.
{"material": "amorphous Zr₆₆Y₂₃Nb₁₁ oxide", "family": "amorphous high-κ oxides", "design": {"base": "Zr", "second": "Y", "second_percent": 23, "third": "Nb", "third_percent": 11, "fourth": null, "fourth_percent": 0, "nitrogen": 0}, "nominal_atomic_percent": {"Nb": 3.74, "O": 65.99, "Y": 7.82, "Zr": 22.45}, "method": "One cell of this glass, which learned potentials quenched from the melt and DFT then relaxed. One cell's values scatter about the glass's. Springs kept the hot anions from pairing. So fast a quench leaves more disorder than a real glass has, and the composition may really crystallise or unmix. VASP then calculated the cells in r²SCAN+rVV10 at one k-point, without spin. A cell counts as relaxed if no force is over 0.15 eV/Å. A learned potential proposes how the ions follow a strain or a field, and directions in which it slides are pinned. That can leave one cell's modulus a fifth too high. The moduli are Voigt's averages, an upper bound. Neighbours are counted within 1.32 times the cation's usual distance to its three nearest anions, and their means are over the cations. The mean bond length averages each kind of bond's median. The formation energy is from the elements' crystals and molecules, whose runs had their own cutoff and k-meshes, with no correction. The electrons' responses are plain r²SCAN's. The spectrum is of independent electrons on a finer mesh, with the empty bands raised by HSE06's shift. Tauc's line is fitted where α is 30,000 to 200,000 per cm, and no gap is given where it ends well below the cells' lowest transitions. The index is at 633 nm, from ε∞ in a finite field, with that spectrum's dispersion.", "check_against_measurements": {"summary": "Against measurements on dense films and bulk glasses of oxides and oxynitrides, this method's mean error, and its root-mean-square error in a change, were: density 1% low and 5% (45 cases); Young's modulus 18% low and 21% (29 cases); index 1% high and 3% (34 cases); dielectric constant κ 3% low and 37% (76 cases); Tauc gap 13% low and 23% (31 cases, and 1 with no value). Over amorphous materials of all sorts, they were 1% high and 2% for 50 bond lengths, and 1% high and 13% for 53 coordination numbers. No formation energy or thermal conductivity was compared.", "properties": {"density": {"bar": "met", "least_change_taken_as_resolved": "12%"}, "Young's modulus": {"bar": "missed, with an error in a change of 21% (23% among films), against a bar of 11% and 64% for predicting no change", "least_change_taken_as_resolved": "26%"}, "refractive index": {"bar": "missed, with an error in a change of 4.1% among films, against a bar of 3.5% and 19% for predicting no change", "least_change_taken_as_resolved": "7%"}, "dielectric constant κ": {"bar": "missed, with an error in a change of 37% (45% among films), against a bar of 15% and 90% for predicting no change", "least_change_taken_as_resolved": "57%"}, "Tauc gap": {"bar": "missed, with an error in a change of 23%, against a bar of 9% and 39% for predicting no change", "least_change_taken_as_resolved": "26%"}, "mean bond length": {"bar": "missed, with an error in a change of 2.7% among films, against a bar of 2% and 22% for predicting no change", "least_change_taken_as_resolved": "4%"}, "mean coordination number": {"bar": "missed, with an error in a change of 13% (15% among films), against a bar of 10% and 69% for predicting no change", "least_change_taken_as_resolved": "17%"}}}, "known_limit": "In the comparison with measurements, five of nine films with much La or Zr had a calculated κ of 1.6 to 1.8 times the measured one, though two of LaLuO₃ had a third too little. So a rise in κ that comes from adding either may not be real.", "atoms_in_the_cell": {"Nb": 4, "O": 68, "Y": 8, "Zr": 23}, "density_g_per_cm3": 5.229, "youngs_modulus_gpa": 117.945, "mean_coordination": 6.343, "mean_bond_length_angstrom": 2.16, "formation_energy_ev_per_atom": -3.608, "static_dielectric_constant": 20.66, "refractive_index": 2.125, "tauc_gap_ev": 4.743, "bulk_modulus_gpa": 106.673, "shear_modulus_gpa": 44.821, "electronic_dielectric_constant": 4.359, "hse06_gap_between_levels_at_gamma_ev": 4.471, "failures": [], "structure_from_the_learned_potential": {"cubic_cell_side_angstrom": 11.083, "positions_angstrom": {"Nb": [[8.509, 0.577, 0.85], [1.235, 1.322, 8.321], [9.319, 4.67, 8.679], [2.335, 9.29, 6.858]], "O": [[8.287, 1.661, 5.842], [1.005, 2.097, 9.99], [4.824, 4.641, 3.217], [10.57, 4.882, 1.018], [10.964, 9.02, 4.008], [4.725, 6.261, 10.471], [1.118, 10.69, 6.242], [4.087, 9.386, 7.736], [5.109, 0.889, 0.887], [4.506, 6.237, 7.68], [8.856, 7.417, 0.335], [10.779, 1.565, 4.577], [4.924, 3.858, 8.83], [4.016, 2.304, 2.783], [2.649, 0.079, 3.164], [2.123, 10.83, 0.277], [6.586, 7.723, 8.088], [10.383, 6.301, 4.691], [3.139, 1.092, 8.213], [3.553, 10.634, 5.748], [6.586, 10.492, 6.518], [1.419, 10.215, 8.588], [7.899, 1.166, 10.299], [9.76, 3.77, 3.922], [10.795, 5.783, 9.539], [7.934, 8.321, 4.007], [10.76, 7.228, 2.247], [7.817, 5.768, 9.412], [2.515, 8.325, 5.238], [7.826, 4.015, 7.52], [6.225, 3.804, 0.615], [8.7, 9.87, 9.106], [6.993, 3.114, 4.147], [6.352, 8.27, 10.531], [1.818, 5.554, 6.185], [7.497, 1.632, 2.206], [9.923, 10.485, 0.922], [6.4, 1.682, 7.94], [2.54, 3.129, 4.765], [0.535, 8.152, 6.845], [8.759, 10.887, 3.78], [9.416, 7.576, 7.985], [10.479, 0.603, 8.115], [2.389, 7.805, 8.495], [5.417, 10.929, 9.501], [4.737, 1.969, 6.072], [1.642, 2.777, 1.659], [5.29, 0.039, 3.914], [2.719, 7.637, 2.907], [3.056, 5.244, 1.098], [9.838, 1.985, 1.531], [7.434, 6.341, 5.87], [10.49, 4.855, 7.192], [9.671, 3.314, 9.802], [5.383, 8.483, 4.51], [3.647, 2.664, 10.913], [10.982, 8.556, 9.982], [7.87, 5.645, 2.557], [5.521, 4.572, 6.036], [3.862, 8.758, 10.597], [2.269, 4.909, 8.811], [9.365, 9.904, 6.394], [5.546, 6.908, 1.938], [1.239, 5.21, 3.49], [7.355, 10.13, 1.292], [4.396, 9.312, 1.842], [1.276, 2.71, 7.129], [1.734, 7.467, 0.326]], "Y": [[6.207, 6.384, 3.991], [0.426, 3.819, 5.34], [3.495, 4.161, 6.939], [5.738, 2.111, 10.075], [8.235, 0.515, 7.846], [6.853, 5.981, 0.535], [9.206, 8.936, 2.309], [9.14, 7.65, 5.816]], "Zr": [[1.877, 9.194, 10.304], [3.769, 7.302, 1.138], [1.013, 6.268, 7.857], [3.616, 4.553, 10.222], [9.794, 5.429, 2.887], [8.115, 8.032, 9.498], [11.057, 2.994, 0.436], [4.873, 0.224, 7.486], [8.81, 1.971, 3.856], [6.483, 5.724, 7.496], [10.53, 9.5, 8.162], [5.531, 10.021, 0.297], [5.91, 2.968, 2.402], [10.9, 6.863, 0.179], [1.077, 7.245, 4.089], [3.756, 9.412, 3.758], [6.617, 2.853, 6.181], [3.484, 1.303, 4.561], [2.854, 4.176, 2.819], [4.709, 7.8, 8.921], [10.604, 10.727, 5.005], [3.039, 1.22, 1.184], [6.793, 10.017, 4.606]]}}, "structure_relaxed_by_dft": {"cubic_cell_side_angstrom": 11.068, "positions_angstrom": {"Nb": [[8.529, 0.545, 0.835], [1.229, 1.331, 8.281], [9.297, 4.652, 8.66], [2.35, 9.321, 6.868]], "O": [[8.265, 1.636, 5.812], [1.043, 2.144, 9.945], [4.817, 4.608, 3.16], [10.553, 4.866, 1.016], [10.98, 8.931, 4.082], [4.709, 6.249, 10.453], [1.11, 10.734, 6.269], [4.101, 9.39, 7.758], [5.139, 0.938, 0.95], [4.488, 6.249, 7.622], [8.844, 7.404, 0.322], [10.79, 1.561, 4.531], [4.934, 3.895, 8.782], [3.954, 2.295, 2.802], [2.612, 0.064, 3.2], [2.123, 10.828, 0.262], [6.583, 7.695, 8.079], [10.364, 6.256, 4.716], [3.118, 1.079, 8.171], [3.549, 10.621, 5.762], [6.576, 10.473, 6.515], [1.415, 10.215, 8.588], [7.899, 1.128, 10.276], [9.699, 3.763, 3.95], [10.764, 5.748, 9.542], [7.919, 8.317, 4.01], [10.718, 7.204, 2.249], [7.8, 5.746, 9.402], [2.574, 8.296, 5.3], [7.815, 3.995, 7.488], [6.231, 3.787, 0.615], [8.687, 9.844, 9.085], [6.951, 3.068, 4.113], [6.348, 8.287, 10.516], [1.754, 5.668, 6.106], [7.524, 1.614, 2.179], [9.929, 10.418, 0.912], [6.397, 1.689, 7.929], [2.554, 3.188, 4.781], [0.552, 8.174, 6.834], [8.787, 10.855, 3.758], [9.439, 7.537, 7.96], [10.458, 0.61, 8.136], [2.394, 7.807, 8.491], [5.375, 10.96, 9.526], [4.718, 1.979, 6.07], [1.642, 2.767, 1.637], [5.271, 0.071, 3.922], [2.753, 7.55, 2.977], [3.014, 5.23, 1.053], [9.853, 1.949, 1.495], [7.44, 6.327, 5.869], [10.478, 4.842, 7.185], [9.627, 3.281, 9.778], [5.384, 8.491, 4.509], [3.66, 2.656, 10.878], [10.985, 8.504, 9.935], [7.87, 5.653, 2.555], [5.513, 4.585, 5.976], [3.86, 8.743, 10.594], [2.256, 4.944, 8.743], [9.368, 9.906, 6.381], [5.536, 6.909, 1.946], [1.194, 5.166, 3.465], [7.34, 10.117, 1.323], [4.353, 9.308, 1.845], [1.26, 2.72, 7.092], [1.718, 7.502, 0.392]], "Y": [[6.199, 6.335, 3.989], [0.398, 3.826, 5.324], [3.474, 4.229, 6.863], [5.764, 2.14, 10.059], [8.235, 0.52, 7.829], [6.843, 5.963, 0.55], [9.189, 8.892, 2.316], [9.132, 7.656, 5.788]], "Zr": [[1.881, 9.179, 10.294], [3.747, 7.276, 1.154], [0.954, 6.307, 7.864], [3.593, 4.538, 10.174], [9.798, 5.415, 2.894], [8.108, 8.007, 9.482], [11.051, 2.996, 0.405], [4.878, 0.242, 7.493], [8.802, 1.957, 3.835], [6.465, 5.706, 7.481], [10.517, 9.502, 8.146], [5.522, 10.02, 0.316], [5.884, 2.869, 2.363], [10.883, 6.852, 0.207], [1.13, 7.153, 4.223], [3.737, 9.389, 3.773], [6.6, 2.85, 6.146], [3.45, 1.317, 4.578], [2.844, 4.17, 2.795], [4.699, 7.783, 8.908], [10.616, 10.703, 4.966], [3.033, 1.226, 1.181], [6.782, 10.022, 4.597]]}}, "run_times": ["melt and quench on the learned potential PET-MAD-S 1.6 (with VASP's single points, to correct its pressure), 6 runs (97 to 103 atoms): 6,269 to 16,049 s each on 4 vCPUs (AMD EPYC).", "r²SCAN+rVV10 relaxation in VASP, 6 runs (97 to 103 atoms): 317 to 990 s each on 16 vCPUs (AMD EPYC).", "r²SCAN response to a field in VASP, 4 runs (100 to 103 atoms): 1,390 to 2,347 s each on 16 vCPUs (AMD EPYC, Intel Xeon).", "r²SCAN+rVV10 force constants in VASP, 4 runs (100 to 103 atoms): 513 to 996 s each on 16 vCPUs (AMD EPYC, Intel Xeon).", "r²SCAN+rVV10 elastic constants in VASP, 6 runs (97 to 103 atoms): 788 to 1,267 s each on 16 vCPUs (AMD EPYC, Intel Xeon).", "HSE06 levels in VASP, 4 runs (100 to 103 atoms): 299 to 452 s each on 16 vCPUs (AMD EPYC).", "r²SCAN optical spectrum in VASP, 4 runs (100 to 103 atoms): 656 to 1,332 s each on 16 vCPUs (AMD EPYC, Intel Xeon)."]}